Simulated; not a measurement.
{"formula": "CsAs3O8", "space_group": "C2/c", "property": "Seebeck coefficient against doping and temperature", "of": {"carriers": "holes"}, "method": {"name": "Boltzmann equation at a constant relaxation time, on HSE06's bands with spin–orbit coupling, as our own script fitted them to its levels and r²SCAN's", "program": "The DFT code and BoltzTraP2 26.3.1", "known_error": "In our only tests with gaps over 1 eV in r²SCAN, on three oxides and TiCoSb, whose gaps reach 2.2 eV, it fell short of all 14 measured coefficients, typically by a third."}, "notes": ["BoltzTraP2 interpolated the bands from 107 k-points that symmetry leaves distinct, and misses further points near the edges by about 1 meV.", "Each mass is that of one parabolic band with as many holes and the same conductivity or Seebeck coefficient.", "The values without an axis are for grains of all orientations side by side. In so low a symmetry the axes are the conductivity's principal ones, which are found anew at each doping and temperature.", "While one sign of carrier conducts, the coefficient depends on how the relaxation time changes with energy, and not on its length. The second set of values has scattering in proportion to the density of states, which in doped crystals missed measurements by more, nearly always falling short, and sometimes had the wrong sign.", "The highest power factor is sought among the dopings of 10¹⁷ to 10²¹ per cm³ that give the coefficient the carriers' own sign, and leave the Fermi level within 0.5 eV of the gap.", "Doping only moves the Fermi level in the static crystal's bands, which is crude at 10²¹ per cm³. Phonon drag and polarons are left out, and whether the crystal can be so doped or so heated isn't calculated.", "The remaining notes are on the crystal's structure and ground state.", "The gap in r²SCAN is typically 20 to 30% too narrow, by our tests."], "values": {"net_doping_per_cm3": [1e+18, 1e+19, 1e+20, 1e+21], "seebeck_coefficient_microvolt_per_K": {"300 K": [633, 436, 242, 73], "600 K": [703, 505, 307, 113], "900 K": [741, 542, 344, 147]}, "seebeck_coefficient_with_scattering_by_density_of_states_microvolt_per_K": {"300 K": [578, 381, 190, 31], "600 K": [656, 458, 261, 71], "900 K": [700, 502, 304, 107]}, "seebeck_coefficient_by_axis_microvolt_per_K": {"best conducting": {"300 K": [632, 434, 240, 76], "600 K": [703, 504, 307, 113], "900 K": [737, 539, 340, 142]}, "second": {"300 K": [636, 438, 245, 78], "600 K": [709, 510, 313, 120], "900 K": [748, 550, 351, 155]}, "third": {"300 K": [634, 436, 242, 62], "600 K": [699, 500, 302, 105], "900 K": [742, 543, 345, 151]}}, "conductivity_over_relaxation_time_1e18_per_ohm_m_s": {"300 K": [0.0093, 0.093, 0.91, 7.4], "600 K": [0.0068, 0.068, 0.67, 5.3], "900 K": [0.0046, 0.046, 0.45, 3.7]}, "conductivity_over_relaxation_time_by_axis_1e18_per_ohm_m_s": {"best conducting": {"300 K": [0.015, 0.15, 1.5, 12], "600 K": [0.011, 0.11, 1.1, 8.8], "900 K": [0.0076, 0.076, 0.74, 6.0]}, "second": {"300 K": [0.0063, 0.063, 0.62, 5.3], "600 K": [0.0048, 0.048, 0.47, 3.9], "900 K": [0.0034, 0.034, 0.33, 2.7]}, "third": {"300 K": [0.006, 0.06, 0.59, 4.6], "600 K": [0.0044, 0.044, 0.42, 3.2], "900 K": [0.0029, 0.029, 0.28, 2.3]}}, "fermi_level_below_the_valence_band_top_eV": {"300 K": [-0.13, -0.07, 0.0, 0.1], "600 K": [-0.32, -0.2, -0.07, 0.07], "900 K": [-0.53, -0.35, -0.17, 0.02]}, "conductivity_mass_in_electron_masses": {"300 K": [3.0, 3.0, 3.1, 3.8], "600 K": [4.1, 4.1, 4.2, 5.3], "900 K": [6.1, 6.1, 6.2, 7.6]}, "seebeck_mass_in_electron_masses": {"300 K": [3.0, 3.0, 2.9, 2.5], "600 K": [2.5, 2.5, 2.5, 2.1], "900 K": [2.3, 2.3, 2.2, 2.0]}, "highest_power_factor_over_relaxation_time_1e10_W_per_m_K2_s": {"300 K": 6.4, "600 K": 8.9, "900 K": 8.8}, "doping_at_that_power_factor_per_cm3": {"300 K": 3e+20, "600 K": 4e+20, "900 K": 6e+20}, "seebeck_coefficient_at_that_power_factor_microvolt_per_K": {"300 K": 158, "600 K": 187, "900 K": 196}, "gap_of_these_bands_eV": 4.6}, "structure": {"cell": {"a": 8.566, "b": 11.747, "c": 7.625, "beta": 112.7}, "sites": [["Cs", "4e", 0, 0.0763, 0.25], ["As", "4e", 0, 0.4311, 0.25], ["As", "8f", 0.1222, 0.3267, 0.9284], ["O", "8f", 0.1038, 0.3244, 0.68], ["O", "8f", 0.1131, 0.3417, 0.1707], ["O", "8f", 0.1403, 0.4896, 0.9272], ["O", "8f", 0.1504, 0.1734, 0.9702]], "relaxed_in": "r²SCAN", "starting_structure": "a measured one from the Crystallography Open Database"}, "ground_state": {"method": "r²SCAN", "program": "dft", "energy_above_hull_meV_per_atom": 0, "magnetic_order": "none"}, "notes_on_the_results": {"notes": ["The bands are r²SCAN's, corrected by a fit to HSE06's own levels at 38 k-points. Near the edges the fit misses a point that is left out of it by about 6 meV, on average.", "The bands have a gap of 4.60 eV, against a gap of 3.36 eV in r²SCAN with spin–orbit coupling.", "Within 0.3 eV of their top, the valence bands have maxima at Γ (one valley), at the zone-boundary point k = (0, 1, 0) (one valley, 0.24 eV lower) and at the zone-boundary point k = (0, 0, 0.5) (one valley, 0.29 eV lower). Here k is in the reciprocal axes of the conventional cell. Valleys with a barrier of under 15 meV between them count as one."]}, "run_times": {"this_property": ["r²SCAN+SOC single point with band energies, 4 runs (24 atoms, 30 k-points): from 13 s (bands at 8 k-points) to 45 s (bands at 26 k-points) on 16 vCPUs, summing to 1.9 min.", "Gaussian-process model of a hybrid's correction to the bands, 3 runs: 1 to 2 s each on 4 vCPUs (Intel Xeon), summing to 4 s.", "HSE06+SOC single point with band energies, 5 runs (24 atoms, 18 k-points, bands at 6 k-points, light settings): 60 s to 4.1 min each on 32 vCPUs, summing to 11 min.", "BoltzTraP2, band interpolation and Boltzmann transport (24 atoms, 14 bands, 107 irreducible k-points): 5 s on 4 vCPUs (Intel Xeon).", "BoltzTraP2, band interpolation and search for valleys (24 atoms, 14 bands, 107 irreducible k-points): 2 s on 4 vCPUs (Intel Xeon).", "Together these used 6.5 vCPU-hours."]}}